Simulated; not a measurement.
{"formula": "LaNi2AsN", "space_group": "Cmcm", "property": "phonon-limited electrical resistivity", "method": {"name": "Harmonic phonons and their coupling to the electrons by linear response in r²SCAN, without spin–orbit coupling, and then the Boltzmann equation, whose result our own script scales to the converged plasma energy", "program": "dft", "known_error": "In our tests it gave 0.35 to 1.6 times the measured resistivities of 37 compounds, and typically 0.85 times."}, "notes": ["The mesh of phonons stands for a supercell 13 Å wide. The electrons' smearing of 0.4 eV, with which the phonons were calculated, can hide a weak charge-density wave. For the sums over the Fermi surface, the phonons and their coupling were interpolated onto a much denser mesh.", "The resistivity that is given without an axis is the inverse of the conductivity's mean over directions, the mean free path is a mean too, and the plasma energy a root mean square.", "Spin fluctuations are left out, and if they are strong here they would add to the resistivity.", "In our tests on 20 superconductors, λ in r²SCAN was typically 1.5 times the value inferred from experiment."], "caution": "Some of these results are doubtful; see the notes after them.", "values": {"resistivity_300K_microohm_cm": 38, "resistivity_by_axis_300K_microohm_cm": {"a": 36, "b": 46, "c": 34}, "resistivity_rise_300K_percent_per_K": 0.39, "resistivity_77K_microohm_cm": 4.8, "resistivity_of_8nm_wire_along_best_of_three_axes_300K_microohm_cm": 48, "current_weighted_mean_free_path_300K_nm": 4.3, "drude_lifetime_300K_fs": 13, "electronic_thermal_conductivity_by_wiedemann_franz_300K_W_per_m_K": 19, "plasma_energy_eV": 3.2, "plasma_energy_by_axis_eV": {"a": 3.3, "b": 2.8, "c": 3.3}, "root_mean_square_fermi_speed_1e6_m_per_s": 0.28, "states_of_both_spins_at_fermi_level_per_eV_per_atom": 0.72, "electron_phonon_coupling_lambda": 0.33, "transport_electron_phonon_coupling": 0.35, "phonon_energy_below_which_half_of_the_transport_coupling_lies_meV": 20, "phonon_energy_below_which_half_of_the_resistivity_at_77K_lies_meV": 16}, "measured": ["Measured: resistivity 350 μΩ cm (polycrystal, 295 K, DC resistivity)."], "structure": {"cell": {"a": 3.702, "b": 11.374, "c": 6.919}, "sites": [["La", "4c", 0, 0.4616, 0.25], ["Ni", "8f", 0, 0.1689, 0.0533], ["As", "4c", 0, 0.7319, 0.25], ["N", "4a", 0, 0, 0]], "relaxed_in": "r²SCAN", "starting_structure": "a calculated one from the Materials Project"}, "ground_state": {"method": "r²SCAN", "program": "dft", "energy_above_hull_meV_per_atom": 0, "magnetic_order": "none"}, "notes_on_the_results": {"notes": ["In μΩ cm, the resistivity is 1207 times the transport coupling, λ_tr, over the square of the plasma energy in eV, times 0.92 for how fully 300 K excites the phonons, and times 0.98 for the rest: the current favours the states that scatter least, and the bands change within kT of the Fermi level. The rise with temperature and the value at 77 K are by Ziman's formula, which at 77 K lay 10 to 80% above the full Boltzmann equation in our tests.", "The wire is a square one along c, the best of three directions at right angles, whose walls scatter every electron diffusely. Wires in other directions may differ: in our two tests on cubic metals, they gave up to 7% more in NiAl, and about twice as much in ReO₃.", "The mean free path isn't scaled to the converged plasma energy, and its convergence with the mesh for the Fermi surface wasn't checked. With an eighth of the points on the mesh for the Fermi surface, the resistivity comes out within 1%, and the wire's differs by under 1%. The full mesh's density of states is within 3% of the converged one. The phonons' own mesh wasn't refined. At q = (0, 0, 0.5), q = (0, 1, 0.5) and q = (0.5, 0.5, 0) in the reciprocal axes of the cell that is given, where a distortion would double the primitive cell, the phonons are merely interpolated, so an instability there could be missed."]}, "run_times": {"this_property": ["r²SCAN single point, 2 runs (10 atoms): 8 s (72 k-points) and 27 s (600 k-points) on 4 vCPUs (AMD EPYC).", "r²SCAN relaxation (10 atoms, 300 k-points, 2 steps): 9 s on 16 vCPUs (AMD EPYC).", "r²SCAN DFPT electron–phonon coupling with its ground state, Boltzmann resistivity and Eliashberg equations (10 atoms, 324 k-points, 12-point q-mesh, 6,144-point fine k- and q-mesh): 83 min on 60 vCPUs (Intel Xeon).", "Together these used 83 vCPU-hours."]}}